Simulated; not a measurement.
{"formula": "CsAcCoO4", "space_group": "P2_1/m", "property": "effective masses", "method": {"name": "r²SCAN+U without spin–orbit coupling or phonons, as the bare bands' conductivity masses, averaged over each edge's carriers at 300 K", "program": "The DFT code and BoltzTraP2 26.3.1"}, "notes": ["A carrier's mass is the harmonic mean over directions.", "The distance to the next band is the least at one k-point, among the states within 0.1 eV of the edge.", "The masses are averaged over magnetic domains.", "Spin–orbit coupling on its heavy atoms can change the masses markedly.", "The moments are held in their order, which a real crystal may have lost at 300 K. Another order, even of nearly the same energy, can halve or double a heavy mass.", "Values are capped at 50 mₑ. A heavier mass is only rough, and the interpolation's noise can make it far too light.", "These masses can depend strongly on the U, and with the same U two codes differed by a quarter in one of our tests. Real carriers in such a crystal may hop as small polarons, which are left out.", "The remaining notes are on the crystal's structure and ground state.", "In our tests on oxides, the gap in r²SCAN with a U missed measured ones by 0.5 eV on average, and was about as often too wide as too narrow.", "r²SCAN+U can choose the wrong magnetic order, or give one to a crystal that really has none."], "caution": "Some of these results are doubtful; see the notes after them.", "structure": {"cell": {"a": 6.199, "b": 5.858, "c": 8.138, "beta": 106.1}, "sites": [["Cs", "2e", 0.2219, 0.25, 0.4328], ["Co", "2e", 0.728, 0.25, 0.8322], ["Ac", "2e", 0.2655, 0.25, 0.9435], ["O", "2e", 0.9105, 0.25, 0.6982], ["O", "2e", 0.9112, 0.25, 0.0465], ["O", "4f", 0.4602, 0.5126, 0.1821]], "relaxed_in": "r²SCAN+U (U = 2.3 eV on Co)", "starting_structure": "a calculated one from the Alexandria database"}, "values": {"electron_mass_mₑ": "over 50", "electron_masses_by_direction_mₑ": {"at 6° from the normal to the bc plane": 29, "at 6° from c": "over 50", "along b": "over 50"}, "electron_density_of_states_mass_mₑ": 20, "effective_density_of_conduction_states_at_300_K_per_cm3": 2.2e+21, "distance_to_the_next_conduction_band_of_its_spin_eV": 0.0, "hole_mass_mₑ": 37, "hole_masses_by_direction_mₑ": {"at 9° from the normal to the bc plane": 25, "at 9° from c": 44, "along b": "over 50"}, "hole_density_of_states_mass_mₑ": 21, "effective_density_of_valence_states_at_300_K_per_cm3": 2.4e+21, "distance_to_the_next_valence_band_of_its_spin_eV": 0.0}, "ground_state": {"method": "r²SCAN+U", "program": "dft", "energy_above_hull_meV_per_atom": 74, "magnetic_order": "antiferromagnetic"}, "notes_on_the_results": {"notes": ["Electrons: 29.4 mₑ at 6° from the normal to the bc plane, 110 at 6° from c and 250 along b, with a harmonic mean of 64. Their density-of-states mass, with all bands and valleys, is 19.6 mₑ. At the edge's own wavevector, the next band of its spin lies 0.03 eV higher. Among the states within 0.1 eV of the edge, that vertical distance falls to zero.", "Holes: 24.6 mₑ at 9° from the normal to the bc plane, 44.0 at 9° from c and 53 along b, with a harmonic mean of 36.5. Their density-of-states mass, with all bands and valleys, is 20.9 mₑ. At the edge's own wavevector, the next band of its spin lies 0.02 eV lower. Among the states within 0.1 eV of the edge, that vertical distance falls to zero.", "The gap of these bands, 1.89 eV, is well under HSE06's, 3.17, but HSE06 can overstate the gaps of such compounds, so either may be the nearer.", "The magnetic cell is twice as large as the crystal's primitive cell. That folds the bands, so the next band can be the same one, brought from another wavevector.", "A check of the slopes at some points suggests that the interpolation makes the holes about 13% too heavy."], "on_the_method": {"known_error": "We have no test on magnets or on bands as narrow as its electrons' and holes', whose masses depend strongly on the functional and the U, and whose real carriers often hop as small polarons."}}, "run_times": {"this_property": ["r²SCAN+U single point with band energies, 5 runs (28 atoms, 80 k-points, spin-polarised): from 2.0 min (bands at 2 k-points) to 10 min (bands at 320 k-points) on 16 vCPUs, summing to 26 min.", "BoltzTraP2, band interpolation and Boltzmann transport (28 atoms, 26 bands, 226 irreducible k-points): 8 s on 4 vCPUs (AMD EPYC).", "Together these used 6.9 vCPU-hours."]}}